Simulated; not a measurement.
{"formula": "TiSb2", "space_group": "I4/mcm", "property": "Mössbauer parameters", "of": {"nucleus": "121Sb"}, "method": {"name": "r²SCAN", "program": "dft", "known_error": "In our tests its isomer shifts missed 16 measured ones by 0.5 mm/s on average, and its quadrupole couplings missed 83 measured ones of various elements, three of them Sb's, by 10% in the median."}, "notes": ["The parameters are for atoms at rest. The coupling is eQVzz, for a tabulated quadrupole moment Q of −543 mb (Stone, IAEA, INDC(NDS)-0833, 2021).", "The isomer shift is against InSb, from the density at the nucleus by a straight line that is fitted to measured shifts. In our tests that line put InSb itself at +0.47 mm/s, and not at zero. How well it ranks similar crystals hasn't been tested.", "Spin–orbit coupling is left out, which can move the gradients at and beside Sb. In our tests it moved some heavy elements' by next to nothing, and Bi's in Bi₂Se₃ by over half."], "caution": "The crystal's structure or ground state is in some doubt; see the notes after the results.", "structure": {"cell": {"a": 6.694, "c": 5.805}, "sites": [["Ti", "4a", 0, 0, 0.25], ["Sb", "8h", 0.1517, 0.6517, 0]], "relaxed_in": "r²SCAN", "starting_structure": "a measured one from the Crystallography Open Database"}, "values": {"sites": {"Sb": {"isomer_shift_mm_per_s": -0.44, "quadrupole_coupling_mm_per_s": 8.49, "Vzz_1e21_V_per_m2": -19.4, "asymmetry": 0.37, "Vzz_axis": "at right angles to c"}}}, "ground_state": {"method": "r²SCAN", "program": "dft", "energy_above_hull_meV_per_atom": 0, "magnetic_order": "none"}, "notes_on_the_results": {"notes": ["By Löwdin's projections, Sb's valence shell holds 1.69 s and 3.45 p electrons, of which the p orbital along the axis of Vzz holds 1.29 electrons, and the two across it 1.08 each on average. These counts move charge from anions to cations, so they compare only between sites with like neighbours, and to about 0.03 electron. They can explain a change of tens of percent in a gradient, but no smaller one. In a few test crystals an s electron was worth about −19 mm/s of shift, and a p electron +1.", "The remaining notes are on the crystal's structure and ground state.", "Learned potentials relaxed some other structures of this formula and put them higher, and DFT didn't calculate them, so one may still be lower."]}, "run_times": {"this_property": ["r²SCAN single point with electric field gradients (6 atoms, 2,880 k-points): 7 s on 16 vCPUs (AMD EPYC).", "r²SCAN single point with electric field gradients (6 atoms, 1,372 k-points): 10 s on 4 vCPUs (AMD EPYC).", "r²SCAN single point (6 atoms, 9×9×9 k-mesh): 8 s on 4 vCPUs (AMD EPYC).", "Together these used 3.1 vCPU-minutes."]}}